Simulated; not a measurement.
{"material": "amorphous Sb₁₇Se₈₃", "nominal_atomic_percent": {"Sb": 17.0, "Se": 83.0}, "how_its_cells_were_made": "A learned potential (a NEP) made 4 melts of about 100 atoms. Molecular dynamics on the forces of r²SCAN+rVV10, by our DFT code at Γ and a low cutoff, cooled them from 1200 to 300 K at 14 K/ps, under 0.3 GPa. The same functional and build, without spin, then relaxed each glass's atoms and volume at 0 K. The load was chosen to bring six trial glasses near their measured densities when a learned potential cooled them. So fast a quench leaves more disorder than a real glass has, and keeps some of its melt's bonds. The composition may really crystallise or unmix.", "cells": 4, "density": {"method": "The volume that r²SCAN+rVV10 gave in our DFT code, after its own quench.", "known_error": "It wasn't checked against measurements of glasses with Sb or Te.", "g_per_cm3": 4.56}, "thermal_conductivity": {"method": "Calculated by the harmonic theory of Allen and Feldman, in r²SCAN+rVV10 without spin, by our plane-wave PAW DFT code. That relaxed each cell's atoms again at its volume, to 0.003 eV/Å, and found its force constants by perturbation theory, at 300 eV and Γ. They were interpolated to 4×4×4 wavevectors, with the long-ranged forces of the Born charges. A mode's diffusivity sums its couplings to the others by the heat flux, and we gave that sum's delta function a Gaussian's standard deviation of 0.32 to 0.35 meV, which is four spacings of the lower half of the modes. The modes have Bose–Einstein statistics, and the structure is frozen at every temperature. Anharmonicity, the long free paths of sound waves, any electrons' heat and a film's interfaces are left out.", "known_error": "It usually reads low, and it failed its check on changes. For about 35 chalcogenide glasses and films at room temperature, it gave a median of about 0.75 of the measured value, and 0.6 to 1.15 for eight in ten. Most bulk selenides read about 0.7, as did Ge₂Sb₂Te₅, the best-measured film, while one laboratory's films and two Te-rich glasses mostly read high. It followed the changes among bulk Ge–Ga–Se glasses, but among like tellurides it did worse than assuming none. Other temperatures are unchecked, and many such glasses soften or crystallise below 600 K. Those checks were on cells that learned potentials had cooled, and none has tested cells that DFT cooled.", "numerical_tests": "In tests on about ten chalcogenide cells, another k-point moved the value at 300 K by up to 4%, and the recommended 500 eV by about 1% at most. Leaving out the Born charges' forces lowered it by 2 to 6%. VASP's force constants, with our own sum, gave 7% more in one cell. Twice the atoms moved GeSe₂'s by −1 ± 3%.", "at_300_k_w_per_m_k": 0.124, "its_standard_error_over_the_cells": 0.003, "by_cell_at_300_k_w_per_m_k": {"1": 0.128, "2": 0.116, "3": 0.123, "4": 0.129}, "thermal_diffusivity_at_300_k_mm2_per_s": 0.098, "by_temperature_w_per_m_k": {"100 K": 0.115, "150 K": 0.12, "200 K": 0.123, "250 K": 0.124, "300 K": 0.124, "400 K": 0.125, "500 K": 0.125, "600 K": 0.125}}, "thermodynamics": {"method": "Our harmonic sums over the same r²SCAN+rVV10 modes of our DFT code, at constant volume.", "known_error": "They weren't checked against measurements. They leave out anharmonicity, expansion, the glass transition and the configurational entropy.", "heat_capacity_j_per_g_k": {"100 K": 0.216, "150 K": 0.249, "200 K": 0.265, "250 K": 0.273, "300 K": 0.278, "400 K": 0.283, "500 K": 0.285, "600 K": 0.286}, "vibrational_entropy_at_300_k_j_per_k_and_mole_of_atoms": 45.4, "zero_point_energy_mev_per_atom": 23.1}, "vibrations": {"method": "Our sums over the same harmonic r²SCAN+rVV10 modes and Allen–Feldman diffusivities of our DFT code, with the cells pooled. A participation ratio is 1 where all atoms share a mode's energy equally.", "known_error": "They weren't checked against measurements. In four cells of various glasses, VASP's wavenumbers agreed within about 5 cm⁻¹ (root mean square). So small a cell describes the lowest band poorly, and overstates a localised mode's participation ratio.", "columns": ["per cent of the modes", "their mean diffusivity in mm²/s", "per cent of the conductivity at 300 K", "their mean participation ratio at Γ", "per cent of the infrared intensity at Γ, by the Born charges of every cell"], "by_wavenumber_per_cm": {"0 to 20": [4.4, 0.342, 16.1, 0.44, 0.4], "20 to 40": [12.0, 0.23, 29.3, 0.5, 1.8], "40 to 60": [12.8, 0.157, 21.2, 0.48, 3.3], "60 to 80": [10.9, 0.113, 12.9, 0.42, 4.9], "80 to 100": [9.5, 0.083, 8.2, 0.36, 6.3], "100 to 120": [8.5, 0.053, 4.6, 0.27, 6.4], "120 to 140": [4.8, 0.021, 1.0, 0.13, 4.7], "140 to 160": [1.7, 0.014, 0.2, 0.07, 4.1], "160 to 180": [2.3, 0.014, 0.3, 0.07, 11.5], "180 to 200": [6.8, 0.032, 2.1, 0.14, 27.8], "200 to 220": [7.7, 0.026, 2.0, 0.16, 15.7], "220 to 240": [6.4, 0.015, 0.9, 0.11, 7.3], "240 to 260": [6.7, 0.01, 0.6, 0.08, 3.4], "260 to 280": [5.2, 0.005, 0.2, 0.06, 2.3], "280 to 300": [0.5, 0.0, 0.0, 0.03, 0.3]}}, "dielectric_response": {"method": "Perturbation theory in r²SCAN+rVV10 by our DFT code, on one shifted k-point, with the ions' part from the harmonic modes at Γ. One soft mode can dominate that part in a cell, so these are medians over every cell.", "known_error": "These weren't checked against measurements, and defect levels in a quenched cell's gap can inflate them. In 99 chalcogenide cells the electronic constant was a median 6% above that of a method in VASP, and the static one 9%. In cell 1, the program warned that the k-points may be too few for this response.", "electronic_dielectric_constant": 8.17, "static_dielectric_constant": 12.1, "mean_born_charges_e": {"Sb": 2.54, "Se": -0.52}}, "run_times": ["r²SCAN+rVV10 dynamics in our DFT code, for one of a quench's four stages, 16 runs (97 to 104 atoms): 3,116 to 11,450 s each on 16 vCPUs (Intel Xeon).", "r²SCAN+rVV10 relaxation in our DFT code, 4 runs (97 to 104 atoms): 178 to 486 s each on 8 vCPUs (AMD EPYC, Intel Xeon).", "r²SCAN+rVV10 relaxation, perturbation theory with a field and Allen–Feldman sums in our DFT code, 4 runs (97 to 104 atoms): 2,327 to 8,526 s each on 16 vCPUs (Intel Xeon)."]}